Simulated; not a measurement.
{"formula": "MnFe2", "space_group": "I4/mmm", "property": "magnetic ground state among collinear orders", "method": {"name": "r²SCAN", "program": "dft", "known_error": "On metals of V to Ni other than oxides and halides in our tests, it told rightly whether a magnet has a net moment or is an antiferromagnet in 82 of 96, made strong magnets' net moments 14% too large on average, and gave moments to 13 of 22 that have no magnetic order. Its competing phases and elements may have used any of our builds. Put on one zero, their energies agreed within 0.13 meV per atom in nine of ten, but about one magnetic run in fifty ended in another state."}, "notes": ["The moments are spins alone, and a site's is that within a sphere whose radius is about 0.4 of its atom's shortest bond.", "r²SCAN puts the magnetic metals Cr, Fe and Co too low in energy beside many of their compounds, so one that has been made can seem unstable, most of all where that element is among its competing phases.", "Plain r²SCAN's moments in the antiferromagnetic metals that we tested were about right where the measured ones are large, but 1 to 2 μB too high where those are about 2 μB or less. Plain r²SCAN also gives moments, small or large, to many metals that have no magnetic order.", "r²SCAN's large moments on Mn made several metals' volumes over 5% too large in our tests."], "caution": "Some of these results are doubtful; see the notes after them.", "values": {"magnetic_order": "antiferromagnetic", "kind_of_order_is_decided_in_this_method": true, "net_moment_μB_per_formula_unit": 0.0, "site_moments_μB": {"Mn": [3.25, -3.25], "Fe": [2.74, -2.74, 2.61, -2.61]}, "list_of_orders": [{"order": "the ground state's order (spins opposed in none of the Fe–Fe pairs at 2.43 Å, half of the Fe–Mn pairs at 2.65 Å, none of the Mn–Mn pairs at 3.03 Å and all of the Fe–Fe pairs at 3.12 Å)", "energy_meV_per_magnetic_atom": -1.7}, {"order": "parallel spins", "energy_meV_per_magnetic_atom": 0}, {"order": "spins opposed in none of the Fe–Fe pairs at 2.43 Å, half of the Fe–Mn pairs at 2.65 Å, all of the Mn–Mn pairs at 3.03 Å and none of the Fe–Fe pairs at 3.12 Å", "energy_meV_per_magnetic_atom": 25}, {"order": "Fe opposed to Mn (spins opposed in none of the Fe–Fe pairs at 2.43 Å, all of the Fe–Mn pairs at 2.65 Å, none of the Mn–Mn pairs at 3.03 Å and none of the Fe–Fe pairs at 3.12 Å)", "energy_meV_per_magnetic_atom": 55}, {"order": "spins opposed in all of the Fe–Fe pairs at 2.43 Å, none of the Fe–Mn pairs at 2.65 Å, none of the Mn–Mn pairs at 3.03 Å and none of the Fe–Fe pairs at 3.12 Å", "energy_meV_per_magnetic_atom": 249}]}, "structure": {"cell": {"a": 2.94, "c": 8.5}, "sites": [["Mn", "2a", 0, 0, 0], ["Fe", "4e", 0, 0, 0.3272]], "relaxed_in": "r²SCAN", "starting_structure": "a calculated one from the Alexandria database"}, "ground_state": {"method": "r²SCAN", "program": "dft", "energy_above_hull_meV_per_atom": 101}, "notes_on_the_results": {"notes": ["By their coarse meshes of k-points, the list's energies can be several meV off.", "The crystal's relaxation began in space group Cmcm with 6 atoms in the primitive cell, and ended within 0.03 Å of the higher symmetry of space group I4/mmm.", "Spins are parallel out to 2.46 Å, and opposed in half of the Fe–Mn pairs at 2.55 Å and in half at 2.78 Å. The spins form (001) layers 1.3 to 1.5 Å apart, three up and three down.", "This is the lowest state found from 31 collinear starts. The list's distances and energies, per Mn or Fe atom, are from rougher runs with fewer k-points, on the structure relaxed from parallel spins. With the two compared states relaxed and with the full k-points, this state lies 31 meV per Mn or Fe atom below parallel spins. The list leaves out further states, from +40 up.", "This order ends lower than in the list, after a relaxation that strains the crystal by up to 3.1% and shifts atoms by up to 0.09 Å."]}}